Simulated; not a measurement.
{"formula": "MgZr2Pd3", "space_group": "P4/mmm", "property": "relaxed structure and formation energy", "method": {"name": "r²SCAN", "program": "dft", "known_error": "On alloys and other crystals with few anions or none in our tests, it missed measured formation enthalpies by 0.05 eV per atom and volumes by 1.5% on average. Its competing phases and elements may have used any of our builds. Put on one zero, their energies agreed within 0.13 meV per atom in nine of ten, but about one magnetic run in fifty ended in another state."}, "notes": ["A learned potential took the relaxation's first steps, and DFT finished it. No distortion of lower symmetry was looked for, except any that an order of spins or orbitals brings, so the crystal may be unstable against one.", "The hull is built from a list of measured and predicted phases of these elements, in the same method. Most of those were relaxed by a learned potential and then loosely by DFT, which in a few left the potential's cell as it was.", "In our tests the cohesive energies of 22 transition metals missed by 0.4 eV per atom on average, and a compound carries its elements' errors in proportion.", "The states at the Fermi level are averaged over about 0.1 eV.", "A label such as Pd1 counts that element's sites, in the structure's order.", "The formation energy is relative to hcp Mg, ω-Zr (lower in r²SCAN than its usual form) and fcc Pd (ferromagnetic in r²SCAN, unlike the real metal; the moments lower that metal by about 10 meV per Pd atom).", "Our list of phases has no other structure of this formula, so none was compared."], "structure": {"cell": {"a": 3.261, "c": 10.029}, "sites": [["Mg", "1a", 0, 0, 0], ["Zr", "2g", 0, 0, 0.3252], ["Pd", "1d", 0.5, 0.5, 0.5], ["Pd", "2h", 0.5, 0.5, 0.1591]], "relaxed_in": "r²SCAN", "before_relaxation": {"source": "a calculated one from the Alexandria database", "space_group": "P4/mmm", "cell": {"a": 3.217, "c": 10.437}, "sites": [["Mg", "1a", 0, 0, 0], ["Zr", "2g", 0, 0, 0.3238], ["Pd", "1d", 0.5, 0.5, 0.5], ["Pd", "2h", 0.5, 0.5, 0.1565]]}}, "values": {"formation_energy_eV_per_atom": -0.639, "energy_above_hull_meV_per_atom": 54, "cohesive_energy_eV_per_atom": 4.87, "band_gap_eV": 0.0, "states_at_fermi_level_per_eV_per_atom": 0.69, "unenhanced_sommerfeld_coefficient_mJ_per_K2_per_mol_of_atoms": 1.63, "density_g_per_cm3": 8.19, "volume_Å3_per_atom": 17.78, "magnetic_order": "none", "dimensions_of_bonding": 3, "is_polar": false, "nearest_neighbours_Å": {"Mg–Pd": 2.8, "Zr–Pd": 2.84}, "neighbours": {"Mg": "8 Pd at 2.80 Å, 4 Mg at 3.26 Å and 2 Zr at 3.26 Å", "Zr": "8 Pd (4 at 2.84 and 4 at 2.90 Å), 5 Zr (4 at 3.26 and 1 at 3.51 Å) and 1 Mg at 3.26 Å", "Pd1": "8 Zr at 2.90 Å and 4 Pd at 3.26 Å", "Pd2": "4 Mg at 2.80 Å, 4 Zr at 2.84 Å and 5 Pd (1 at 3.19 and 4 at 3.26 Å)"}, "lowest_mixture_of_other_formulas": [{"formula": "MgZrPd2", "space_group": "Fm-3m", "share_of_atoms": 0.667, "formation_energy_eV_per_atom": -0.7, "structure_is_from": "the Materials Project"}, {"formula": "ZrPd", "space_group": "Cmcm", "share_of_atoms": 0.333, "formation_energy_eV_per_atom": -0.68, "structure_is_from": "the Materials Project"}], "energy_above_that_mixture_meV_per_atom": 54}, "notes_on_the_results": {"notes": ["No lower state came from starting with parallel or opposed spins."]}, "run_times": {"relaxation_and_ground_state": ["The learned potential PET-MAD, first guess at the structure, which DFT may not use (6 atoms): 12 s on 4 vCPUs (AMD EPYC).", "r²SCAN single point, 17 runs: from 8 s (6 atoms, 288 k-points, light settings) to 41 s (12 atoms, 144 k-points, spin-polarised, light settings) on 4 vCPUs, summing to 5.5 min.", "r²SCAN relaxation (6 atoms, 384 k-points, 6 steps): 21 s on 4 vCPUs (AMD EPYC).", "r²SCAN relaxation (6 atoms, 864 k-points, 5 steps): 14 s on 16 vCPUs (Intel Xeon).", "r²SCAN single point with band energies (6 atoms, 392 k-points, bands at 205 k-points): 25 s on 4 vCPUs (Intel Xeon).", "Together these used 29 vCPU-minutes."]}}